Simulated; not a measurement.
{"formula": "Sc2Br2Cl", "space_group": "C2/m", "property": "Bader charges", "method": {"name": "r²SCAN+rVV10, with Bader's analysis of the density", "program": "our DFT code", "known_error": "In our tests on over 100 crystals, our DFT code's and VASP's mean charges of an element differed by 0.01 e in the median, and by about 0.3 e at most, in perchlorates, where our DFT code's match a calculation with all the electrons."}, "notes": ["Sites are numbered by element in the order of the structure's list, and are given only where an element's atoms differ by 0.05 e or more.", "A Bader charge is not an oxidation state: in a salt it's usually smaller, and in an alloy it also counts how the atoms share the space.", "Our own script averages the atoms' charges, and gives any maximum of the density on a bond between two like atoms of a non-metal or metalloid to those atoms."], "caution": "The crystal's structure or ground state is in some doubt; see the notes after the results.", "values": {"mean_charges_e": {"Sc": 1.1, "Br": -0.71, "Cl": -0.79}, "charges_of_unlike_sites_e": {"Sc1": 1.49, "Sc2": 0.72}, "mean_basin_volumes_Å3": {"Sc": 15.8, "Br": 36.9, "Cl": 27.9}}, "structure": {"cell": {"a": 15.451, "b": 3.609, "c": 9.817, "beta": 102.91}, "sites": [["Sc", "4i", 0.0717, 0, 0.2361], ["Sc", "4i", 0.4118, 0, 0.0397], ["Br", "4i", 0.0968, 0, 0.7506], ["Br", "4i", 0.3637, 0, 0.5714], ["Cl", "4i", 0.1942, 0, 0.1066]], "relaxed_in": "r²SCAN+rVV10", "starting_structure": "a calculated one from the Open Quantum Materials Database"}, "ground_state": {"method": "r²SCAN+rVV10", "program": "our DFT code", "energy_above_hull_meV_per_atom": 2, "magnetic_order": "none"}, "notes_on_the_results": {"notes": ["The remaining notes are on the crystal's structure and ground state.", "At its size, the gap in r²SCAN+rVV10 is typically 20 to 40% too narrow, by our tests, and can be under half the real one."]}, "run_times": {"this_property": ["Our DFT code, r²SCAN+rVV10 single point with Bader charges (10 atoms, 144 k-points): 19 s on 16 vCPUs (Intel Xeon)."]}}